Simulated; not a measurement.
{"formula": "SrCdSbBr", "space_group": "R-3m", "property": "one free layer's structure and bands, and the energy to peel it off the crystal", "method": {"name": "r²SCAN+rVV10, with HSE06 for the gap that is marked so", "program": "dft", "known_error": "In our tests its exfoliation energies lay within the wide scatter of measurements for three crystals and 35% under the one measurement for a fourth, the gaps of 11 monolayers were on average a fifth narrower than tunnelling spectra give on a substrate (which itself narrows them), and the ionisation energies of three dichalcogenides were within 0.15 eV of the usual values on a substrate, so that with the narrow gaps their affinities came out 0.4 to 0.6 eV too large, while wide-gap BN's ionisation energy was 1.5 eV too small. Those tests were all without HSE06."}, "notes": ["The layer's other figures leave out spin–orbit coupling.", "The shortest contact between the crystal's layers is Br–Br.", "The layer was relaxed with about 14 Å of vacuum between its images, keeping its symmetry, and wasn't tested for distortions or unstable vibrations. Its cell is converged to about 0.3% by its stress, with any steps made between relaxations in fixed cells.", "The space group and the ground state are the bulk crystal's, as are the sizes of the errors in the later notes, though their warnings about the method hold for the layer too.", "The remaining notes are on the crystal's structure and ground state.", "Without spin–orbit coupling, a narrow gap in r²SCAN+rVV10 of a compound of Sb, Te, Hg or Tl can be too wide as well as too narrow.", "With spin–orbit coupling a gap in r²SCAN+rVV10 is usually too narrow, so it needn't be nearer the real one than the gap without."], "caution": "Some of these results are doubtful; see the notes after them.", "values": {"exfoliation_energy_meV_per_Å2": 14.2, "exfoliation_energy_meV_per_atom": 35, "layer_band_gap_eV": 0.88, "layer_gap_is_direct": true, "layer_valence_top_at": "Γ", "layer_conduction_bottom_at": "Γ", "layer_band_gap_hse06_eV": 1.18, "layer_band_gap_with_spin_orbit_eV": 0.69, "layer_ionisation_energy_eV": 4.71, "layer_electron_affinity_eV": 3.83, "layer_magnetic_order": "none", "layer_thickness_between_outermost_nuclei_Å": 10.89, "layer_strain_when_freed_percent": -1.2, "layer_spacing_in_the_crystal_Å": 13.1, "shortest_contact_between_layers_Å": 3.69}, "structure": {"free_layer": {"layer_group_in_its_standard_setting": "p-3m1", "cell": {"a": 4.676, "b": 4.676, "gamma": 120.0}, "columns": ["element", "x", "y", "height_Å"], "atoms": [["Sr", 0.0, 0.0, -3.971], ["Sr", 0.0, 0.0, 3.971], ["Cd", 0.3333, 0.6667, -1.013], ["Cd", 0.6667, 0.3333, 1.013], ["Sb", 0.6667, 0.3333, -1.964], ["Sb", 0.3333, 0.6667, 1.964], ["Br", 0.3333, 0.6667, -5.447], ["Br", 0.6667, 0.3333, 5.447]], "relaxed_in": "r²SCAN+rVV10"}, "bulk_crystal": {"cell": {"a": 4.735, "c": 39.291}, "sites": [["Sr", "6c", 0, 0, 0.1003], ["Cd", "6c", 0, 0, 0.3073], ["Sb", "6c", 0, 0, 0.3829], ["Br", "6c", 0, 0, 0.1981]], "relaxed_in": "r²SCAN+rVV10", "starting_structure": "a calculated one from the Alexandria database"}}, "ground_state": {"method": "r²SCAN+rVV10", "program": "dft", "energy_above_hull_meV_per_atom": 25, "magnetic_order": "none"}, "notes_on_the_results": {"notes": ["Where the edges lie is less sure than the gap, since other valleys may come close.", "In HSE06, by the DFT code, at the same positions and without spin–orbit coupling, the layer's gap is 1.18 eV, direct or nearly so. The crystal's gap in HSE06 is 0.99 eV.", "In the DFT code's r²SCAN+rVV10, the layer's gap is 0.69 eV with spin–orbit coupling and 0.88 eV without."]}, "run_times": {"this_property": ["r²SCAN+rVV10 single point, 9 runs (8 atoms): from 6 s (147 k-points) to 16 s (27 k-points, cell with vacuum) on 4 vCPUs, summing to 1.8 min.", "r²SCAN+rVV10 single point (8 atoms, 147 k-points): 17 s on 16 vCPUs (Intel Xeon).", "r²SCAN+rVV10 relaxation in a fixed cell, 3 runs (8 atoms, 49 k-points, cell with vacuum, 5 steps): 6 to 7 s each on 16 vCPUs (AMD EPYC), summing to 19 s.", "r²SCAN+rVV10 single point with band energies, 2 runs (8 atoms, 49 k-points, bands at 38 k-points, cell with vacuum): 4 to 5 s each on 16 vCPUs (AMD EPYC).", "r²SCAN+rVV10 single point with band energies, 2 runs (8 atoms, 49 k-points, bands at 6 k-points, cell with vacuum): 19 to 20 s each on 4 vCPUs (Intel Xeon).", "HSE06 single point with band energies, 2 runs (8 atoms): 22 s (36 k-points, bands at 1 k-point, cell with vacuum) and 27 s (100 k-points, bands at 2 k-points) on 16 vCPUs (AMD EPYC).", "r²SCAN+rVV10+SOC single point with band energies, 2 runs (8 atoms, 27 k-points, cell with vacuum): 8 s (bands at 9 k-points) and 8 s (with a search for the band edges over many further k-points) on 16 vCPUs.", "Together these used 39 vCPU-minutes."]}}